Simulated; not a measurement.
{"formula": "AgNi3(HPO4)2(PO4)", "space_group": "C2/c", "property": "electric field gradients and quadrupole couplings", "method": {"name": "r²SCAN+U (U = 2.4 eV on Ni)", "program": "our DFT code", "known_error": "In our tests on 74 crystals, none a known magnet or with a U, 83 quadrupole couplings lay typically 10% from the measured ones, but small ones can be far off, and in four salts with nearly degenerate d orbitals Fe's Mössbauer splittings were mostly 1.6 to 3 times too large."}, "notes": ["The gradients are for atoms at rest. Vzz is the tensor's principal value of largest size. A coupling is the size of eQVzz/h, for the isotope's tabulated quadrupole moment Q (Stone, IAEA, INDC(NDS)-0833, 2021). A site's number counts its element's sites in the structure's order.", "The gradients are those of the magnetic state, whose order, uneven filling of the orbitals or slight distortion can give a site a gradient or an asymmetry that the structure's symmetry forbids. Where it makes a site's atoms differ, the largest is given. An NQR line leaves out the hyperfine field of that order, which would split it.", "Our tests had no ²H. Where water or a CH₃, NH₃ or NH₄ group turns, a measured coupling is an average, and can be far smaller.", "The remaining notes are on the crystal's structure and ground state.", "In our tests on oxides of divalent Mn or Ni, the gap in r²SCAN with a U was mostly too narrow, by up to 1.8 eV.", "r²SCAN+U can choose the wrong magnetic order, or give one to a crystal that really has none."], "caution": "Some of these results are doubtful; see the notes after them.", "structure": {"cell": {"a": 11.81, "b": 12.11, "c": 6.454, "beta": 113.85}, "sites": [["Ag", "4e", 0, 0.041, 0.25], ["Ni", "4e", 0, 0.7256, 0.25], ["Ni", "8f", 0.2121, 0.1631, 0.6225], ["H", "8f", 0.1144, 0.4898, 0.8093], ["P", "4e", 0, 0.318, 0.25], ["P", "8f", 0.2212, 0.1127, 0.1129], ["O", "8f", 0.0354, 0.2433, 0.4637], ["O", "8f", 0.1083, 0.3931, 0.266], ["O", "8f", 0.1374, 0.4059, 0.8435], ["O", "8f", 0.1572, 0.173, 0.8864], ["O", "8f", 0.1623, 0.0004, 0.6042], ["O", "8f", 0.2179, 0.181, 0.3089]], "relaxed_in": "r²SCAN+U (U = 2.4 eV on Ni)", "starting_structure": "a measured one from the Crystallography Open Database"}, "values": {"sites": {"Ag": {"Vzz_1e21_V_per_m2": 7.74, "asymmetry": 0.69}, "Ni1": {"Vzz_1e21_V_per_m2": -3.37, "asymmetry": 0.16, "isotope": "61Ni", "quadrupole_coupling_size_MHz": 13.2, "highest_NQR_line_MHz": 6.64}, "Ni2": {"Vzz_1e21_V_per_m2": -1.07, "asymmetry": 0.44, "isotope": "61Ni", "quadrupole_coupling_size_MHz": 4.2, "highest_NQR_line_MHz": 2.16}, "H": {"Vzz_1e21_V_per_m2": 1.49, "asymmetry": 0.31, "isotope": "2H", "quadrupole_coupling_size_MHz": 0.103, "highest_NQR_line_MHz": 0.086}, "P1": {"Vzz_1e21_V_per_m2": -0.28, "asymmetry": 0.69}, "P2": {"Vzz_1e21_V_per_m2": 2.97, "asymmetry": 0.15}, "O1": {"Vzz_1e21_V_per_m2": 9.21, "asymmetry": 0.66, "Vzz_axis": "towards a neighbouring P", "isotope": "17O", "quadrupole_coupling_size_MHz": 5.7, "highest_NQR_line_MHz": 1.59}, "O2": {"Vzz_1e21_V_per_m2": 9.03, "asymmetry": 0.76, "Vzz_axis": "towards a neighbouring P", "isotope": "17O", "quadrupole_coupling_size_MHz": 5.59, "highest_NQR_line_MHz": 1.54}, "O3": {"Vzz_1e21_V_per_m2": -11.7, "asymmetry": 0.71, "Vzz_axis": "at 87° to the line to its nearest atom, an H", "isotope": "17O", "quadrupole_coupling_size_MHz": 7.27, "highest_NQR_line_MHz": 2.02}, "O4": {"Vzz_1e21_V_per_m2": 9.39, "asymmetry": 0.74, "Vzz_axis": "towards a neighbouring P", "isotope": "17O", "quadrupole_coupling_size_MHz": 5.82, "highest_NQR_line_MHz": 1.61}, "O5": {"Vzz_1e21_V_per_m2": 9.03, "asymmetry": 0.35, "Vzz_axis": "towards a neighbouring P", "isotope": "17O", "quadrupole_coupling_size_MHz": 5.59, "highest_NQR_line_MHz": 1.64}, "O6": {"Vzz_1e21_V_per_m2": 9.82, "asymmetry": 0.66, "Vzz_axis": "towards a neighbouring P", "isotope": "17O", "quadrupole_coupling_size_MHz": 6.08, "highest_NQR_line_MHz": 1.7}}}, "ground_state": {"method": "r²SCAN+U", "program": "our DFT code", "energy_above_hull_meV_per_atom": 0, "magnetic_order": "ferrimagnetic", "kind_of_order_is_decided_in_this_method": false}, "notes_on_the_results": {"notes": ["By Löwdin's projections, O3's p orbital along the axis of Vzz holds 1.88 electrons, and the two across it 1.61 each on average; O4's p orbital along the axis of Vzz holds 1.58 electrons, and the two across it 1.80 each on average; O6's p orbital along the axis of Vzz holds 1.58 electrons, and the two across it 1.80 each on average. These counts move charge from anions to cations, so they compare only between sites with like neighbours, and to about 0.03 electron. In our tests such counts followed large changes of a gradient, but not always those of about 10%.", "The gradient at Ni1 and Ni2 is less sure than the known error says. In our repeats of gradients over 0.3 × 10²¹ V/m² that passed our other checks, our DFT code's and VASP's sizes differed by over a quarter at 17 of 48 sites of Ni and 12 of 44 of Ir, against 4% of all others.", "The remaining notes are on the crystal's structure and ground state.", "The magnetic order is undecided, since the lowest states are too close to rank with confidence.", "The gap depends on the order: in r²SCAN+U and on the same k-points, another state, with opposed spins and no net moment, has a gap that is 0.06 eV wider."]}, "run_times": {"this_property": ["Our DFT code, r²SCAN+U single point with electric field gradients (42 atoms, 96 k-points, spin-polarised): 2.4 min on 16 vCPUs (AMD EPYC).", "Our DFT code, r²SCAN+U single point (42 atoms, 96 k-points, spin-polarised): 2.5 min on 16 vCPUs (AMD EPYC).", "Together these used 78 vCPU-minutes."]}}